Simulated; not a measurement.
{"formula": "Sc2O2Se", "space_group": "Fddd", "property": "effective masses", "method": {"name": "r²SCAN without spin–orbit coupling or phonons, as the bare bands' conductivity masses, averaged over each edge's carriers at 300 K", "program": "The DFT code and BoltzTraP2 26.3.1", "known_error": "In our tests against HSE06 with spin–orbit coupling, r²SCAN's mean masses were 8% off for the electrons of 12 semiconductors and 13% off for the holes of nine, which were mostly too light."}, "notes": ["A carrier's mass is the harmonic mean over directions.", "The distance to the next band is the least at one k-point, among the states within 0.1 eV of the edge.", "The remaining notes are on the crystal's structure and ground state.", "The gap in r²SCAN is typically 20 to 30% too narrow, by our tests."], "caution": "The crystal's structure or ground state is in some doubt; see the notes after the results.", "structure": {"origin_choice": 2, "cell": {"a": 6.803, "b": 9.052, "c": 9.418}, "sites": [["Sc", "16f", 0.125, 0.4361, 0.125], ["O", "16g", 0.125, 0.125, 0.49], ["Se", "8a", 0.125, 0.125, 0.125]], "relaxed_in": "r²SCAN", "starting_structure": "a calculated one from the Alexandria database"}, "values": {"electron_mass_mₑ": 1.1, "electron_masses_by_direction_mₑ": {"along c": 0.7, "along b": 1.6, "along a": 1.6}, "electron_density_of_states_mass_mₑ": 1.2, "effective_density_of_conduction_states_at_300_K_per_cm3": 3.1e+19, "conduction_bottom_at": "Γ", "distance_to_the_next_conduction_band_eV": 0.35, "hole_mass_mₑ": 0.88, "hole_masses_by_direction_mₑ": {"along b": 0.46, "along a": 1.5, "along c": 1.7}, "hole_density_of_states_mass_mₑ": 1.0, "effective_density_of_valence_states_at_300_K_per_cm3": 2.5e+19, "valence_top_at": "Γ", "distance_to_the_next_valence_band_eV": 0.21}, "ground_state": {"method": "r²SCAN", "program": "dft", "energy_above_hull_meV_per_atom": 45, "magnetic_order": "none"}, "notes_on_the_results": {"notes": ["The remaining notes are on the crystal's structure and ground state.", "Another structure of this formula, one built by analogy with a form of Sc₂O₂S, in space group P6_3/mmc, lies 45 meV per atom below the crystal."]}, "run_times": {"this_property": ["r²SCAN single point with band energies, 3 runs (10 atoms, 4×4×4 k-mesh): from 9 s (bands at 27 k-points) to 17 s (bands at 154 k-points) on 4 vCPUs (AMD EPYC), summing to 38 s.", "r²SCAN single point with band energies, 3 runs (10 atoms, 4×4×4 k-mesh): from 8 s to 9 s (both of those: bands at 320 k-points) on 16 vCPUs (AMD EPYC), summing to 26 s.", "BoltzTraP2, band interpolation and Boltzmann transport (10 atoms, 5 bands, 434 irreducible k-points): 34 s on 4 vCPUs (AMD EPYC).", "Together these used 12 vCPU-minutes."]}}